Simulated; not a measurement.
{"formula": "Na2MnPuS4", "space_group": "P2/m", "property": "relaxed structure and formation energy", "method": {"name": "r²SCAN", "program": "dft", "known_error": "On compounds of Pa to Cm in our tests, with or without rVV10, it missed over 50 measured formation enthalpies by 0.07 to 0.08 eV per atom and 147 volumes by 2.2% on average."}, "notes": ["A learned potential took the relaxation's first steps, and DFT finished it. No distortion of lower symmetry was looked for, except any that an order of spins or orbitals brings, so the crystal may be unstable against one.", "The values with spin–orbit coupling rest on a further run, with no atom moved and the spins started along c. All the others leave it out. With Pa to Cm we haven't tested the coupling's effect on the formation energy against measurement, and it can differ much between functionals and between programs.", "The hull is built from a list of measured and predicted phases of these elements, in the same method. Most of those were relaxed by a learned potential and then loosely by DFT, which in a few left the potential's cell as it was.", "In our tests the cohesive energies of 22 transition metals missed by 0.4 eV per atom on average, and a compound carries its elements' errors in proportion.", "In our tests the cohesive energies of Th to Cm missed by up to 1 eV per atom.", "The density takes Pu's mass number as 244.", "A label such as Na1 counts that element's sites, in the structure's order.", "Our list of phases has no other structure of this formula, so none was compared.", "A partly filled 5f shell has several states in r²SCAN, and a calculation can end in one that is up to 0.1 eV per atom above the lowest, with another gap and another ranking of the magnetic orders.", "The moments on plutonium are the spins alone, without the orbital moment, which opposes the spin and is usually as large or larger. The real moments on plutonium, and their order, may be quite different, or they may vanish. With five 5f electrons plutonium's real moment is about 1 μB at most, and with six it is zero, so a larger spin here doesn't mean a larger real moment.", "Plutonium has no stable isotope, so this crystal is radioactive.", "r²SCAN can choose the wrong magnetic order, or give one to a crystal that really has none."], "values": {"formation_energy_eV_per_atom": -1.524, "energy_above_hull_meV_per_atom": 28, "cohesive_energy_eV_per_atom": 4.08, "band_gap_eV": 0.44, "gap_is_direct": false, "least_direct_gap_eV": 0.46, "density_g_per_cm3": 4.61, "volume_Å3_per_atom": 21.3, "magnetic_order": "antiferromagnetic", "kind_of_order_is_decided_in_this_method": true, "net_moment_μB_per_formula_unit": 0.0, "formation_energy_with_spin_orbit_eV_per_atom": -1.534, "band_gap_with_spin_orbit_eV": 0.42, "dimensions_of_bonding": 3, "is_polar": false, "nearest_neighbours_Å": {"Mn–S": 2.62, "Pu–S": 2.65, "Na–S": 2.85}, "neighbours": {"Na1": "6 S (2 at 2.85 and 4 at 2.87 Å) [NaS₆ octahedron, angles 82 to 98°]", "Na2": "6 S (2 at 2.88 and 4 at 2.93 Å) [NaS₆ octahedron, angles 84 to 96°]", "Mn": "6 S (2 at 2.62 and 4 at 2.66 Å) [MnS₆ octahedron, angles 85 to 95°]", "Pu": "6 S (2 at 2.65 and 4 at 2.71 Å) [PuS₆ octahedron]", "S1": "1 Pu at 2.65 Å, 2 Mn at 2.66 Å and 3 Na (1 at 2.85 and 2 at 2.93 Å)", "S2": "1 Mn at 2.62 Å, 2 Pu at 2.71 Å and 3 Na (2 at 2.87 and 1 at 2.88 Å)"}, "shortest_distances_of_other_pairs_Å": {"Na–Na": 3.82, "Mn–Pu": 3.82, "Mn–Mn": 3.93, "Pu–Pu": 3.93, "Na–Mn": 3.95, "Na–Pu": 3.95}, "lowest_mixture_of_other_formulas": [{"formula": "Na2PuS3", "space_group": "C2/m", "share_of_atoms": 0.75, "formation_energy_eV_per_atom": -1.695, "structure_is_by_analogy": true}, {"formula": "MnS", "space_group": "F-43m", "share_of_atoms": 0.25, "formation_energy_eV_per_atom": -1.12, "structure_is_from": "the Materials Project"}], "energy_above_that_mixture_meV_per_atom": 28}, "structure": {"cell": {"a": 6.56, "b": 3.933, "c": 6.963, "beta": 108.51}, "sites": [["Na", "1a", 0, 0, 0], ["Na", "1e", 0.5, 0.5, 0], ["Mn", "1f", 0, 0.5, 0.5], ["Pu", "1g", 0.5, 0, 0.5], ["S", "2m", 0.2348, 0, 0.7186], ["S", "2n", 0.2515, 0.5, 0.2742]], "relaxed_in": "r²SCAN", "before_relaxation": {"source": "a calculated one from the Alexandria database", "space_group": "P2/m", "cell": {"a": 6.599, "b": 3.894, "c": 6.992, "beta": 108.78}, "sites": [["Na", "1a", 0, 0, 0], ["Na", "1e", 0.5, 0.5, 0], ["Mn", "1f", 0, 0.5, 0.5], ["Pu", "1g", 0.5, 0, 0.5], ["S", "2m", 0.2246, 0, 0.7111], ["S", "2n", 0.2491, 0.5, 0.2767]]}}, "notes_on_the_results": {"notes": ["Through its 6 S, Na1 shares edges with 6 Na, 4 Mn and 2 Pu, and corners with 6 Pu. Through its 6 S, Na2 shares edges with 6 Na, 2 Mn and 4 Pu, and corners with 6 Mn. Through its 6 S, Mn shares edges with 6 Na, 2 Mn and 4 Pu, and corners with 6 Na. Through its 6 S, Pu shares edges with 6 Na, 4 Mn and 2 Pu, and corners with 6 Na.", "The formation energy is relative to bcc Na, antiferromagnetic δ-Mn (lower in r²SCAN than its usual form), distorted δ-Pu (not its usual form, antiferromagnetic in r²SCAN, unlike the real metal) and orthorhombic S₈.", "The MnS in the mixture lies 45 meV per atom below its usual form, which is in space group Fm-3m (COD 9008675).", "In its magnetic order, a distortion shifts atoms by up to 0.03 Å, which is averaged out in the structure that is given. Before that averaging, Mn has 6 S (2 at 2.62, 2 at 2.63 and 2 at 2.68 Å).", "Its gap is called direct or indirect in the zone of the magnetic cell, which is twice as large as the crystal's primitive cell and folds its bands. r²SCAN puts the filled 5f levels of plutonium too high and the empty ones too low, so the real gap may be much wider than r²SCAN's.", "Spin–orbit coupling changes the gap by at most a third, and on average narrows the direct gaps by under a third of the least one, so the bands are taken not to be inverted by it."]}, "run_times": {"relaxation_and_ground_state": ["The learned potential PET-OMat, first guess at the structure, which DFT may not use (8 atoms): 11 s on 4 vCPUs (Intel Xeon).", "r²SCAN single point (8 atoms, 54 k-points, spin-polarised): 37 s on 4 vCPUs (Intel Xeon).", "r²SCAN single point, 22 runs (spin-polarised): from 23 s (8 atoms, 250 k-points, light settings) to 3.2 min (32 atoms, 160 k-points) on 16 vCPUs (Intel Xeon), summing to 29 min.", "r²SCAN relaxation, 7 runs (spin-polarised): from 65 s (16 atoms, 120 k-points, 3 steps) to 3.7 min (32 atoms, 32 k-points, 5 steps) on 16 vCPUs (Intel Xeon), summing to 14 min.", "r²SCAN single point with band energies, 4 runs (16 atoms, spin-polarised): from 36 s (40 k-points, bands at 14 k-points) to 3.9 min (320 k-points, bands at 145 k-points) on 16 vCPUs (Intel Xeon), summing to 9.5 min.", "r²SCAN+SOC single point with band energies, 2 runs (16 atoms, 40 k-points): 4.7 min (bands at 14 k-points) and 13 min (with a search for the band edges over many further k-points) on 16 vCPUs (Intel Xeon).", "Together these used 19 vCPU-hours."]}}